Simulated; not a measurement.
{"formula": "ZrPd8", "space_group": "I4/mmm", "property": "relaxed structure and formation energy", "method": {"name": "r²SCAN", "program": "dft", "known_error": "On alloys and other crystals with few anions or none in our tests, it missed measured formation enthalpies by 0.05 eV per atom and volumes by 1.5% on average. Its competing phases and elements may have used any of our builds. Put on one zero, their energies agreed within 0.13 meV per atom in nine of ten, but about one magnetic run in fifty ended in another state."}, "notes": ["A learned potential took the relaxation's first steps, and DFT finished it. No distortion of lower symmetry was looked for, except any that an order of spins or orbitals brings, so the crystal may be unstable against one.", "The hull is built from a list of measured and predicted phases of these elements, in the same method. Most of those were relaxed by a learned potential and then loosely by DFT, which in a few left the potential's cell as it was.", "In our tests the cohesive energies of 22 transition metals missed by 0.4 eV per atom on average, and a compound carries its elements' errors in proportion.", "The states at the Fermi level are averaged over about 0.1 eV.", "A label such as Pd1 counts that element's sites, in the structure's order.", "The formation energy is relative to ω-Zr (lower in r²SCAN than its usual form) and fcc Pd (ferromagnetic in r²SCAN, unlike the real metal; the moments lower that metal by about 10 meV per Pd atom).", "Our list of phases has no other structure of this formula, so none was compared."], "values": {"formation_energy_eV_per_atom": -0.439, "energy_above_hull_meV_per_atom": 0, "cohesive_energy_eV_per_atom": 4.72, "band_gap_eV": 0.0, "states_at_fermi_level_per_eV_per_atom": 0.82, "unenhanced_sommerfeld_coefficient_mJ_per_K2_per_mol_of_atoms": 1.93, "density_g_per_cm3": 11.28, "volume_Å3_per_atom": 15.42, "magnetic_order": "none", "dimensions_of_bonding": 3, "is_polar": false, "nearest_neighbours_Å": {"Zr–Pd": 2.78, "Pd–Pd": 2.79}, "neighbours": {"Zr": "12 Pd (4 at 2.78 and 8 at 2.79 Å) [cuboctahedron]", "Pd1": "10 Pd (8 at 2.79 and 2 at 2.80 Å) and 2 Zr at 2.79 Å [cuboctahedron]", "Pd2": "1 Zr at 2.78 Å and 11 Pd (6 at 2.79, 4 at 2.80 and 1 at 2.81 Å) [cuboctahedron]"}, "shortest_distances_of_other_pairs_Å": {"Zr–Zr": 3.96}, "lowest_mixture_of_other_formulas": [{"formula": "ZrPd7", "space_group": "I4/mmm", "share_of_atoms": 0.889, "formation_energy_eV_per_atom": -0.472, "structure_is_from": "Alexandria"}, {"formula": "Pd", "share_of_atoms": 0.111}], "energy_above_that_mixture_meV_per_atom": -20}, "structure": {"cell": {"a": 8.375, "c": 3.957}, "sites": [["Zr", "2a", 0, 0, 0], ["Pd", "8h", 0.3333, 0.3333, 0], ["Pd", "8i", 0.3324, 0, 0]], "relaxed_in": "r²SCAN", "before_relaxation": {"source": "a calculated one, made by putting other elements into a structure from the Materials Project or the Crystallography Open Database and relaxing it with the learned potential PET-OMat", "space_group": "I4/mmm", "cell": {"a": 8.448, "c": 3.981}, "sites": [["Zr", "2a", 0, 0, 0], ["Pd", "8h", 0.3339, 0.3339, 0], ["Pd", "8i", 0.3328, 0, 0]]}}, "notes_on_the_results": {"notes": ["The relaxed crystal is itself among the listed phases, one built by analogy with a form of ZrPt₈.", "No lower state came from starting with parallel or opposed spins."]}, "run_times": {"relaxation_and_ground_state": ["The learned potential PET-MAD, first guess at the structure, which DFT may not use (9 atoms): 12 s on 4 vCPUs (Intel Xeon).", "r²SCAN single point, 10 runs (9 atoms): from 11 s (320 k-points, light settings) to 20 s (320 k-points, spin-polarised, light settings) on 4 vCPUs (AMD EPYC), summing to 2.8 min.", "r²SCAN single point, 8 runs (spin-polarised, light settings): from 8 s (18 atoms, 160 k-points) to 16 s (9 atoms, 320 k-points) on 16 vCPUs (AMD EPYC), summing to 88 s.", "r²SCAN relaxation (9 atoms, 320 k-points, 5 steps): 21 s on 4 vCPUs (AMD EPYC).", "r²SCAN single point with band energies (9 atoms, 320 k-points, bands at 159 k-points): 10 s on 16 vCPUs (AMD EPYC).", "Together these used 39 vCPU-minutes."]}}